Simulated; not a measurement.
{"material": "Al0.67Sc0.33N with Si on 2.08% of the cation sites and C on 2.08% of the anion sites, stress-free", "wanted": "its permittivity, stiffness and piezoelectric constants", "series": ["Wurtzites with 1 Si on cation sites and 1 C on anion sites, in a cell of 48 formula units, stress-free: the host changes", "Al0.67Sc0.33N with 1 X on cation sites and 1 C on anion sites, in a cell of 48 formula units, stress-free: the element X changes", "Al0.67Sc0.33N with n Si on cation sites and n C on anion sites, in a cell of 48 formula units, stress-free: the number n changes"], "method": "Plane-wave PAW DFT in our DFT code, at 0 K, in a neutral periodic cell of 48 formula units, Al31Sc16SiCN47, with a smooth cutoff centred at 570 eV (510 in HSE06). Structures were searched with the learned potential PET-MAD, and relaxed on the forces of r²SCAN+rVV10. The cations are in one fixed quasi-random arrangement. Vacancies and guest anions are on the lowest sites that a search of the stress-free phase found. The cell's a and c are relaxed, and it keeps its hexagonal shape. Values in r²SCAN, PBEsol, LDA and HSE06 are each relaxed again in that functional, on its own lattice. Gaps are between the last filled and the first empty level on four k-points that include Γ, after a search for lower electronic states. Optical permittivities and Born charges are by perturbation theory, on k-points that our DFT code refines. The ions' harmonic response, the stiffness and the Berry phases are by finite differences on the k-point (¼, ¼, ¼), and in HSE06 on those four points.", "definitions": "Permittivities are relative and at fixed strain, stiffnesses are at fixed field, and piezoelectric constants are the proper ones. All are those of one domain, with no part from moving walls, hopping defects or a change of phase. Axis 3 is c, from a cation to the anion that it bonds along c, and the tensors are averaged about it. d33f = e33/C33 and e31f = e31 − e33·C13/C33 are a clamped film's, kt² = e33²/(e33² + ε₀·ε33·C33), and the sound speed is the longitudinal one at open circuit. The effective polar frequency is that at which one vibration with all the Born charges' strength would give the ions' part of the permittivity. The shifts are means along axis 3, for a field or a strain along it, and linearity is tested only there. Coordinations are Hoppe's effective ones.", "known_errors": ["Mean errors of r²SCAN+rVV10 against measurements at room temperature, with marks that were set beforehand: undoped wurtzites' stiffness, 5% on 15 values (mark 10%); undoped wurtzites' piezoelectric constants, 17% on 6 values (mark 20%); undoped wurtzites' static permittivity, 8% on 5 values (mark 15%); AlScN's stiffness, 5% on 14 values (mark 10%) and 8% on 6 changes with doping (mark 50%); AlScN's piezoelectric constants e, 10% on 11 values (mark 20%) and 22% on 2 changes with doping (mark 50%); AlScN's piezoelectric constants d, 13% on 7 values (mark 30%); d33 in wurtzite alloys other than AlScN, 57% on 4 values (mark 30%), which misses; their gain in d33, 37% on 6 changes with doping (mark 50%); AlN alloys' coupling, 36% on 7 values (mark 30%) and 65% on 2 changes with doping (mark 50%), which misses; AlN alloys' sound speed, 6% on 5 values (mark 7%) and 20% on 3 changes with doping (mark 50%); AlN alloys' static permittivity, 19% on 8 values (mark 20%); wurtzites' optical permittivity, 12% on 11 values (mark 10%) and 37% on 5 changes with doping (mark 50%), which misses.", "For AlN and its alloys alone, the sizes were off by these amounts: static permittivity −35 to +15% (9 values); constants e −13 to +24% (14 values); constants d −22 to +28% (9 values); coupling −4 to +94% (7 values); stiffness −16 to +14% (19 values); optical permittivity −6 to −3% (3 values).", "Most alloys' measured values are films' or resonators', and laboratories differ by up to about half, so that error may not all be the method's. Strained films, GaN's piezoelectric constants and hosts other than AlN, GaN and ZnO weren't checked against measurements.", "Against denser k-meshes, in three alloys, the semilocal permittivities, stiffnesses and e33 moved by 0.2% at most, and the shears' e by under 2%.", "In 8 polar cells VASP, along our DFT code's patterns of shifts, differed on average by 12.6% in the ions' part of ε33, 1.2% in e33 and 0.3% in C33.", "In 12 nitride alloys, the standard deviation between two or three quasi-random arrangements was 0 to 8% in e33, 1 to 12% in d33f and 0 to 5% in ε33."], "phases": {"wurtzite": {"static_permittivity_33": {"r²SCAN+rVV10": 13.39, "r²SCAN": 13.36, "PBEsol": 14.42, "LDA": 14.26, "HSE06": 13.23}, "static_permittivity_11": {"r²SCAN+rVV10": 9.53, "r²SCAN": 9.57, "PBEsol": 10.11, "LDA": 9.92, "HSE06": 9.33}, "optical_permittivity_33": {"r²SCAN+rVV10": 5.3, "r²SCAN": 5.27, "PBEsol": 5.82, "LDA": 5.77, "HSE06": 5.03}, "optical_permittivity_11": {"r²SCAN+rVV10": 5.04, "r²SCAN": 5.02, "PBEsol": 5.48, "LDA": 5.43, "HSE06": 4.79}, "e33_C_per_m2": {"r²SCAN+rVV10": 2.55, "r²SCAN": 2.45, "PBEsol": 2.72, "LDA": 2.89, "HSE06": 2.56}, "e31_C_per_m2": {"r²SCAN+rVV10": -0.77, "r²SCAN": -0.74, "PBEsol": -0.8, "LDA": -0.85, "HSE06": -0.76}, "e15_C_per_m2": {"r²SCAN+rVV10": -0.24, "r²SCAN": -0.23, "PBEsol": -0.24, "LDA": -0.25, "HSE06": -0.23}, "d33_pm_per_V": {"r²SCAN+rVV10": 22.4, "r²SCAN": 20.5, "PBEsol": 29.5, "LDA": 32.4, "HSE06": 22.6}, "d31_pm_per_V": {"r²SCAN+rVV10": -8.1, "r²SCAN": -7.4, "PBEsol": -10.5, "LDA": -11.5, "HSE06": -8.1}, "d15_pm_per_V": {"r²SCAN+rVV10": -2.3, "r²SCAN": -2.2, "PBEsol": -2.5, "LDA": -2.5, "HSE06": -2.1}, "d33f_pm_per_V": {"r²SCAN+rVV10": 12.14, "r²SCAN": 11.43, "PBEsol": 14.63, "LDA": 15.34, "HSE06": 12.27}, "e31f_C_per_m2": {"r²SCAN+rVV10": -2.4, "r²SCAN": -2.23, "PBEsol": -2.73, "LDA": -3.01, "HSE06": -2.4}, "thickness_coupling_kt2_percent": {"r²SCAN+rVV10": 20.7, "r²SCAN": 19.1, "PBEsol": 23.8, "LDA": 26.0, "HSE06": 21.2}, "C33_GPa": {"r²SCAN+rVV10": 211, "r²SCAN": 214, "PBEsol": 186, "LDA": 189, "HSE06": 209}, "C11_GPa": {"r²SCAN+rVV10": 314, "r²SCAN": 313, "PBEsol": 297, "LDA": 312, "HSE06": 317}, "C12_GPa": {"r²SCAN+rVV10": 153, "r²SCAN": 149, "PBEsol": 150, "LDA": 161, "HSE06": 151}, "C13_GPa": {"r²SCAN+rVV10": 134, "r²SCAN": 131, "PBEsol": 132, "LDA": 141, "HSE06": 134}, "C44_GPa": {"r²SCAN+rVV10": 104, "r²SCAN": 104, "PBEsol": 98, "LDA": 103, "HSE06": 106}, "sound_speed_along_c_km_per_s": {"r²SCAN+rVV10": 8.85, "r²SCAN": 8.86, "PBEsol": 8.49, "LDA": 8.56, "HSE06": 8.84}, "gap_eV": {"r²SCAN+rVV10": 2.88, "r²SCAN": 2.91, "PBEsol": 2.47, "LDA": 2.41, "HSE06": 3.7}, "lattice_constants_A": {"r²SCAN+rVV10": [3.264, 4.984], "r²SCAN": [3.266, 5.002], "PBEsol": [3.271, 4.963], "LDA": [3.248, 4.908], "HSE06": [3.265, 4.983]}, "what_explains_them_in_r²SCAN+rVV10": {"c_over_a": 1.527, "mean_u": 0.3962, "least_and_most_buckling_of_a_column_A": [0.3, 0.67], "volume_per_cation_site_A3": 22.99, "density_g_per_cm3": 3.392, "by_element": {"Al": {"coordination": 4.0, "bond_A": 1.907, "bader_charge_e": 2.49, "born_charge_11_33_e": [2.64, 2.78], "shift_against_N_pm_per_MV_per_cm": 0.27, "shift_against_N_pm_per_percent_of_strain": 1.05}, "Sc": {"coordination": 4.0, "bond_A": 2.079, "bader_charge_e": 1.88, "born_charge_11_33_e": [2.99, 3.26], "shift_against_N_pm_per_MV_per_cm": 0.46, "shift_against_N_pm_per_percent_of_strain": 2.33}, "Si": {"coordination": 4.0, "bond_A": 1.798, "bader_charge_e": 3.07, "born_charge_11_33_e": [3.25, 2.84], "shift_against_N_pm_per_MV_per_cm": 0.27, "shift_against_N_pm_per_percent_of_strain": 1.13}, "N": {"coordination": 3.8, "bond_A": 1.941, "bader_charge_e": -2.29, "born_charge_11_33_e": [-2.77, -2.93]}, "C": {"coordination": 3.3, "bond_A": 1.967, "bader_charge_e": -2.62, "born_charge_11_33_e": [-2.83, -3.34], "shift_against_N_pm_per_MV_per_cm": -0.16, "shift_against_N_pm_per_percent_of_strain": 0.44}}, "largest_shear_stress_that_the_held_shape_leaves_GPa": 0.9, "vacancies'_and_guest_anions'_sites": [{"what": "C", "bonded_sites": ["Al", "Sc", "Sc", "Si"], "nearest_dopant_A": 2.0}], "effective_polar_frequency_11_33_per_cm": [616, 486], "ions'_part_of_the_permittivity_33": {"linear": 8.09, "between fields of ±1 MV/cm": 8.07}, "with_the_ions_clamped": {"e33_C_per_m2": -0.5, "C33_GPa": 365}, "ions'_part_of_e33_C_per_m2": {"linear": 3.06, "between strains of ±0.5%": 3.06}}}}, "changes": {"from": "AlN with Sc on 33.3% of the cation sites, stress-free", "the wurtzite phase's static permittivity along c": {"r²SCAN+rVV10": 0.46, "r²SCAN": 0.47, "PBEsol": 0.51, "LDA": 0.5, "HSE06": 0.45, "methods_agree_on_the_sign": "yes"}, "the wurtzite phase's e33, in C/m²": {"r²SCAN+rVV10": 0.03, "r²SCAN": 0.04, "PBEsol": 0.03, "LDA": 0.04, "HSE06": 0.03, "methods_agree_on_the_sign": "yes"}, "the wurtzite phase's d33 with its plane clamped, in pm/V": {"r²SCAN+rVV10": 0.08, "r²SCAN": 0.11, "PBEsol": 0.11, "LDA": 0.05, "HSE06": 0.1, "methods_agree_on_the_sign": "too close to tell"}, "the wurtzite phase's thickness coupling kt², in %": {"r²SCAN+rVV10": -0.3, "r²SCAN": -0.2, "PBEsol": -0.2, "LDA": -0.4, "HSE06": -0.2, "methods_agree_on_the_sign": "yes"}, "the wurtzite phase's C33, in GPa": {"r²SCAN+rVV10": 2, "r²SCAN": 1, "PBEsol": 1, "LDA": 2, "HSE06": 1, "methods_agree_on_the_sign": "too close to tell"}}, "r²SCAN+rVV10_structure_of_the_wurtzite_phase": {"cell_A": [[9.792, 0.0, 0.0], [0.0, 11.307, 0.0], [0.0, 0.0, 9.968]], "fractional_positions": {"Al": "0.0001 0.0094 0.0014; 0.1648 0.2447 0.0021; 0.9975 0.1614 0.2527; 0.9941 0.0079 0.5055; 0.1522 0.2540 0.5022; 0.9943 0.1698 0.7533; 0.1607 0.4136 0.7547; 0.1584 0.9251 0.2575; 0.9889 0.4952 0.5089; 0.9960 0.6700 0.7443; 0.1595 0.9197 0.7488; 0.3322 0.1694 0.2620; 0.5059 0.4063 0.2600; 0.5102 0.2476 0.5006; 0.3389 0.4959 0.0066; 0.5034 0.7467 0.9974; 0.5109 0.9194 0.2586; 0.5139 0.7505 0.5074; 0.5059 0.9126 0.7471; 0.8331 0.2462 0.0002; 0.6710 0.1601 0.2585; 0.6746 0.9979 0.5052; 0.8319 0.2484 0.5054; 0.6744 0.1639 0.7483; 0.8304 0.4133 0.7515; 0.6596 0.4974 0.9986; 0.8403 0.9207 0.2595; 0.6750 0.5015 0.5067; 0.8281 0.7516 0.5059; 0.6737 0.6680 0.7529; 0.8396 0.9211 0.7474", "Sc": "0.1573 0.4144 0.2377; 0.9942 0.5002 0.9839; 0.1626 0.7540 0.0025; 0.1581 0.7543 0.4801; 0.3335 0.9982 0.0032; 0.5015 0.2522 0.0010; 0.3379 0.9995 0.4860; 0.3281 0.1651 0.7350; 0.5042 0.4171 0.7394; 0.3445 0.6685 0.2443; 0.3303 0.4929 0.4880; 0.3319 0.6693 0.7422; 0.6707 0.9991 0.9951; 0.8279 0.4123 0.2480; 0.8353 0.7555 0.9943; 0.6701 0.6665 0.2470", "Si": "0.9926 0.6717 0.2610", "N": "0.9977 0.0032 0.1939; 0.1642 0.2334 0.1940; 0.9929 0.1682 0.4441; 0.1419 0.4132 0.4441; 0.9989 0.0078 0.6945; 0.1458 0.2569 0.6921; 0.9989 0.1722 0.9446; 0.1775 0.4091 0.9542; 0.9870 0.5264 0.1933; 0.9756 0.6552 0.4417; 0.1499 0.9334 0.4453; 0.9963 0.5001 0.7058; 0.1513 0.7580 0.6972; 0.9987 0.6687 0.9295; 0.1544 0.9282 0.9401; 0.3380 0.0020 0.2245; 0.5033 0.2422 0.2136; 0.3298 0.1864 0.4568; 0.5200 0.4104 0.4534; 0.3345 0.9835 0.6982; 0.5154 0.2401 0.6908; 0.3243 0.1704 0.9433; 0.4979 0.4254 0.9454; 0.3458 0.4852 0.2054; 0.5099 0.7680 0.1854; 0.3504 0.6737 0.4584; 0.5225 0.9092 0.4475; 0.3168 0.4917 0.6941; 0.5184 0.7521 0.6958; 0.3417 0.6590 0.9624; 0.5014 0.9031 0.9354; 0.6735 0.9990 0.2065; 0.8335 0.2352 0.1914; 0.6718 0.1616 0.4494; 0.8303 0.4120 0.4572; 0.6717 0.9992 0.6983; 0.8330 0.2499 0.6956; 0.6768 0.1709 0.9366; 0.8161 0.4075 0.9452; 0.6523 0.4911 0.1889; 0.8505 0.7577 0.2067; 0.6705 0.6644 0.4545; 0.8375 0.9168 0.4517; 0.6831 0.5088 0.6951; 0.8339 0.7547 0.6986; 0.6608 0.6590 0.9463; 0.8492 0.9273 0.9354", "C": "0.1500 0.7518 0.2256"}}, "run_times": ["one phase's search with PET-MAD, and its r²SCAN+rVV10 relaxations in our DFT code, 2 runs (96 atoms): 459 to 1,391 s each on 8 vCPUs (AMD EPYC, Intel Xeon).", "r²SCAN+rVV10 relaxations and responses to fields and strains, for 1 phase, in our DFT code (96 atoms): 814 s on 16 vCPUs (AMD EPYC).", "the phases relaxed again in r²SCAN, in our DFT code, with steps from PET-MAD (96 atoms): 63 s on 8 vCPUs (AMD EPYC).", "r²SCAN relaxations and responses to fields and strains, for 1 phase, in our DFT code (96 atoms): 1,396 s on 16 vCPUs (Intel Xeon).", "the phases relaxed again in PBEsol, in our DFT code, with steps from PET-MAD (96 atoms): 33 s on 8 vCPUs (AMD EPYC).", "PBEsol relaxations and responses to fields and strains, for 1 phase, in our DFT code (96 atoms): 750 s on 16 vCPUs (Intel Xeon Platinum 8488C).", "the phases relaxed again in LDA, in our DFT code, with steps from PET-MAD (96 atoms): 105 s on 8 vCPUs (Intel Xeon).", "LDA relaxations and responses to fields and strains, for 1 phase, in our DFT code (96 atoms): 322 s on 16 vCPUs (Intel Xeon).", "HSE06 relaxations and responses to fields and strains, for 1 phase, in our DFT code (96 atoms): 5,872 s on 16 vCPUs (Intel Xeon)."]}